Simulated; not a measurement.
{"formula": "C12H28Cd3N30O2", "space_group": "C2", "property": "effective masses", "method": {"name": "r²SCAN+rVV10 without spin–orbit coupling or phonons, as the bare bands' conductivity masses, averaged over each edge's carriers at 300 K", "program": "The DFT code and BoltzTraP2 26.3.1", "known_error": "We have no test on bands as narrow as its holes', whose masses depend strongly on the functional, and whose real carriers often hop as small polarons, while in our tests the electrons' masses of 12 semiconductors were 8% off HSE06's."}, "notes": ["A carrier's mass is the harmonic mean over directions.", "The distance to the next band is the least at one k-point, among the states within 0.1 eV of the edge.", "A density-of-states mass gives the effective density of states at 300 K, and can lie under the conductivity mass where a band isn't parabolic.", "Values are capped at 50 mₑ. A heavier mass is only rough, and the interpolation's noise can make it far too light.", "Coordinates of k are in the reciprocal axes of the conventional cell.", "The remaining notes are on the crystal's structure and ground state.", "The gap in r²SCAN+rVV10 is typically 20 to 30% too narrow, by our tests."], "caution": "The crystal's structure or ground state is in some doubt; see the notes after the results.", "values": {"electron_mass_mₑ": 2.8, "electron_masses_by_direction_mₑ": {"at 2° from c": 1.1, "at 2° from the normal to the bc plane": 7.4, "along b": 15}, "electron_density_of_states_mass_mₑ": 3.2, "effective_density_of_conduction_states_at_300_K_per_cm3": 1.4e+20, "conduction_bottom_at": "Γ", "distance_to_the_next_conduction_band_eV": 0.81, "hole_mass_mₑ": 28, "hole_masses_by_direction_mₑ": {"at 4° from c": 11, "along b": "over 50", "at 4° from the normal to the bc plane": "over 50"}, "hole_density_of_states_mass_mₑ": 16, "effective_density_of_valence_states_at_300_K_per_cm3": 1.6e+21, "valence_top_at": "zone-boundary point k = (0, 0, 0.5)", "distance_to_the_next_valence_band_eV": 0.0}, "structure": {"cell": {"a": 12.644, "b": 14.845, "c": 8.001, "beta": 116.65}, "sites": [["Cd", "2a", 0, -0.0173, 0], ["Cd", "4c", 0.0061, 0.409, 0.2604], ["C", "4c", 0.0116, 0.1949, 0.1397], ["C", "4c", 0.0076, 0.6279, 0.6367], ["C", "4c", 0.242, 0.5249, 0.2928], ["C", "4c", 0.2523, 0.5029, 0.0413], ["C", "4c", 0.2339, 0.2855, 0.8029], ["C", "4c", 0.2642, 0.3174, 0.5723], ["O", "4c", -0.0058, 0.9199, 0.2488], ["N", "2a", 0, 0.1376, 0], ["N", "2b", 0, 0.6853, 0.5], ["N", "4c", 0.0084, 0.2803, 0.0918], ["N", "4c", 0.0044, 0.5416, 0.59], ["N", "4c", 0.0241, 0.1661, 0.3119], ["N", "4c", 0.0198, 0.6567, 0.8083], ["N", "4c", 0.1428, 0.4816, 0.18], ["N", "4c", 0.1505, 0.4677, 0.0142], ["N", "4c", 0.1383, 0.3316, 0.6856], ["N", "4c", 0.1595, 0.3531, 0.5324], ["N", "4c", 0.1845, 0.7748, 0.2616], ["N", "4c", 0.1841, 0.0383, 0.7863], ["N", "4c", 0.2078, 0.0043, 0.0981], ["N", "4c", 0.2524, 0.7508, 0.0308], ["N", "4c", 0.1766, 0.831, 0.5357], ["N", "4c", 0.2321, 0.0479, 0.5282], ["H", "4c", -0.0438, 0.123, 0.2948], ["H", "4c", 0.0218, 0.2208, 0.3866], ["H", "4c", -0.0436, 0.7031, 0.7981], ["H", "4c", 0.0182, 0.6029, 0.8851], ["H", "4c", 0.0537, 0.9607, 0.7166], ["H", "4c", 0.063, 0.8988, 0.3643], ["H", "4c", 0.1244, 0.7786, 0.5376], ["H", "4c", 0.1695, 0.0968, 0.4682], ["H", "4c", 0.1691, 0.7293, 0.9432], ["H", "4c", 0.1949, 0.5532, 0.4926], ["H", "4c", 0.2108, 0.0689, 0.1433], ["H", "4c", 0.2371, 0.4659, 0.791], ["H", "4c", 0.2012, 0.2822, 0.0268], ["H", "4c", 0.2702, 0.3559, 0.3358]], "relaxed_in": "r²SCAN+rVV10", "starting_structure": "a measured one from the Crystallography Open Database"}, "ground_state": {"method": "r²SCAN+rVV10", "program": "dft", "energy_above_hull_meV_per_atom": 77, "magnetic_order": "none"}, "notes_on_the_results": {"notes": ["Holes, whose edge lies at the zone-boundary point k = (0, 0, 0.5): 11.1 mₑ at 4° from c, 110 along b and 140 at 4° from the normal to the bc plane, with a harmonic mean of 28.1. Their density-of-states mass, with all bands and valleys, is 15.9 mₑ. At the edge's own wavevector, the next band lies 0.06 eV lower. Among the states within 0.1 eV of the edge, that vertical distance falls to zero.", "The remaining notes are on the crystal's structure and ground state.", "The crystal's relaxation moved far from the starting structure.", "Its volume ends 5% smaller than in the measured structure from which it began."]}, "run_times": {"this_property": ["r²SCAN+rVV10 single point with band energies, 6 runs (75 atoms, 18 k-points): from 15 s (bands at 1 k-point) to 5.2 min (bands at 320 k-points) on 16 vCPUs (AMD EPYC), summing to 15 min.", "BoltzTraP2, band interpolation and Boltzmann transport (75 atoms, 6 bands, 265 irreducible k-points): 4 s on 4 vCPUs (AMD EPYC).", "Together these used 4.0 vCPU-hours."]}}